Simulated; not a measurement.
{"formula": "LiMnP3O9", "space_group": "P2_12_12_1", "property": "relaxed structure and formation energy", "method": {"name": "r²SCAN+U (U = 1.7 eV on Mn)", "program": "dft", "known_error": "On oxides and halides with a U in our tests, it missed measured formation enthalpies by 0.03 eV per atom and volumes by 1% on average. Its competing phases and elements may have used any of our builds. Put on one zero, their energies agreed within 0.13 meV per atom in nine of ten, but about one magnetic run in fifty ended in another state."}, "notes": ["A learned potential took the relaxation's first steps, and DFT finished it. No distortion of lower symmetry was looked for, except any that an order of spins or orbitals brings, so the crystal may be unstable against one.", "The hull is built from a list of measured and predicted phases of these elements, in the same method. Most of those were relaxed by a learned potential and then loosely by DFT, which in a few left the potential's cell as it was.", "The energies of the metals with a U, and of O₂, F₂ and Cl₂, each have a shift that is fitted to measured formation enthalpies.", "A label such as P1 counts that element's sites, in the structure's order.", "The formation energy is relative to bcc Li, Mn's fitted energy, black P (measured enthalpies usually start from red P or else from white P, which lies higher) and O₂'s fitted energy.", "In our tests on oxides of divalent Mn or Ni, the gap in r²SCAN with a U was mostly too narrow, by up to 1.8 eV.", "r²SCAN+U can choose the wrong magnetic order, or give one to a crystal that really has none."], "caution": "Some of these results are doubtful; see the notes after them.", "structure": {"cell": {"a": 8.455, "b": 8.672, "c": 8.765}, "sites": [["Li", "4a", 0.1527, 0.1359, 0.3847], ["Mn", "4a", 0.1275, 0.8565, 0.1626], ["P", "4a", 0.0274, 0.3224, 0.6815], ["P", "4a", 0.1906, 0.4767, 0.1889], ["P", "4a", 0.1996, 0.8073, 0.5632], ["O", "4a", 0.0392, 0.773, 0.6557], ["O", "4a", 0.091, 0.6073, 0.1342], ["O", "4a", 0.105, 0.8775, 0.9166], ["O", "4a", 0.1284, 0.3812, 0.3179], ["O", "4a", 0.1284, 0.1958, 0.6193], ["O", "4a", 0.1374, 0.4633, 0.734], ["O", "4a", 0.1571, 0.8624, 0.4082], ["O", "4a", 0.1919, 0.0968, 0.1585], ["O", "4a", 0.2306, 0.3641, 0.0483]], "relaxed_in": "r²SCAN+U (U = 1.7 eV on Mn)", "before_relaxation": {"source": "a calculated one from the Materials Project", "space_group": "P2_12_12_1", "cell": {"a": 8.566, "b": 8.784, "c": 8.887}, "sites": [["Li", "4a", 0.1532, 0.1364, 0.3855], ["Mn", "4a", 0.1277, 0.8558, 0.1637], ["P", "4a", 0.0286, 0.3238, 0.6812], ["P", "4a", 0.191, 0.4758, 0.1889], ["P", "4a", 0.1985, 0.8085, 0.5647], ["O", "4a", 0.0385, 0.7753, 0.6569], ["O", "4a", 0.0923, 0.6059, 0.1338], ["O", "4a", 0.1026, 0.8773, 0.9178], ["O", "4a", 0.1274, 0.3812, 0.3169], ["O", "4a", 0.1299, 0.1979, 0.6205], ["O", "4a", 0.1377, 0.4645, 0.7345], ["O", "4a", 0.1568, 0.8619, 0.41], ["O", "4a", 0.1937, 0.0955, 0.1591], ["O", "4a", 0.2323, 0.3627, 0.0501]]}}, "values": {"formation_energy_eV_per_atom": -2.479, "energy_above_hull_meV_per_atom": 0, "band_gap_eV": 4.76, "gap_is_direct": false, "least_direct_gap_eV": 4.79, "density_g_per_cm3": 3.09, "volume_Å3_per_atom": 11.48, "magnetic_order": "antiferromagnetic", "kind_of_order_is_decided_in_this_method": false, "net_moment_μB_per_formula_unit": 0.0, "dimensions_of_bonding": 3, "is_polar": false, "nearest_neighbours_Å": {"P–O": 1.48, "Li–O": 2.04, "Mn–O": 2.15}, "neighbours": {"Li": "6 O at 2.04 to 2.38 Å [LiO₆ octahedron, uneven bonds, angles 84 to 100°]", "Mn": "6 O at 2.15 to 2.20 Å [MnO₆ octahedron, angles 85 to 99°]", "P1, P2 and P3": "4 O at 1.48 to 1.61 Å", "O1, O6 and O9": "2 P at 1.59 to 1.61 Å (125 to 135° apart)", "O2, O3, O4, O5 and O8": "1 P at 1.49 to 1.50 Å, 1 Li at 2.04 to 2.22 Å and 1 Mn at 2.15 to 2.20 Å", "O7": "1 P at 1.48 Å, 1 Mn at 2.17 Å and 1 Li at 2.38 Å"}, "shortest_distances_of_other_pairs_Å": {"Li–Mn": 3.06}, "lowest_mixture_of_other_formulas": [{"formula": "MnP2O6", "space_group": "C2/c", "share_of_atoms": 0.643, "formation_energy_eV_per_atom": -2.427}, {"formula": "LiPO3", "space_group": "P2/c", "share_of_atoms": 0.357, "formation_energy_eV_per_atom": -2.547}], "energy_above_that_mixture_meV_per_atom": -9}, "notes_on_the_results": {"notes": ["The lowest orders that were compared lie within 1 meV per magnetic atom of each other, so in this method the crystal would order only below about 10 K, if at all, unless other pairs of spins couple more strongly.", "Through its 6 O, Li shares edges with 3 Mn, and corners with 6 P. Through its 6 O, Mn shares edges with 3 Li, and corners with 6 P. Through its 4 O, each P shares corners with 2 Li, 2 Mn and 2 P (P–O–P 125 to 135°).", "Learned potentials relaxed some other structures of this formula and put them higher, and DFT didn't calculate them, so one may still be lower. The nearest are in space groups P-6c2 and R3, and are estimated to lie about 50 and 60 meV per atom higher.", "The relaxed crystal is itself among the listed phases, one from the Materials Project, and the Materials Project or the COD lists a sample in its space group.", "The magnetic order is undecided, since the lowest states are too close to rank with confidence.", "The gap depends on the order: in r²SCAN+U and on the same k-points, another state, with a net moment of 5.0 μB per formula unit, has a gap that is 0.17 eV narrower.", "Occupations of the d shells' natural orbitals, out of 1 for each spin, with U = 1.7 eV on Mn: Mn, majority 1.00 × 3, 0.99 × 2 and minority 0.08, 0.07, 0.02 × 3.", "The band gap is indirect, from the zone-boundary point k = (0, 0.5, 0.5) to Γ. The least direct gap lies at Γ. Here k is in the reciprocal axes of the conventional cell."]}, "run_times": {"relaxation_and_ground_state": ["The learned potential PET-OMat, first guess at the structure, which DFT may not use (56 atoms): 34 s on 4 vCPUs (AMD EPYC).", "r²SCAN+U single point, 15 runs (spin-polarised): from 18 s (56 atoms, 3×3×3 k-mesh, light settings) to 52 s (56 atoms, 54 k-points) on 16 vCPUs (AMD EPYC), summing to 7.2 min.", "r²SCAN+U relaxation (56 atoms, 3×3×3 k-mesh, spin-polarised, 6 steps): 54 s on 16 vCPUs (AMD EPYC).", "r²SCAN+U single point with band energies, 2 runs (56 atoms, 54 k-points, spin-polarised): 81 s (bands at 25 k-points) and 2.1 min (bands at 55 k-points) on 16 vCPUs (AMD EPYC).", "Together these used 3.1 vCPU-hours."]}}